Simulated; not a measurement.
{"formula": "TiFe", "space_group": "Pm-3m", "property": "Mössbauer parameters", "of": {"nucleus": "57Fe"}, "method": {"name": "r²SCAN", "program": "dft", "known_error": "In our tests its isomer shifts missed 37 measured ones by 0.07 mm/s on average, and its splittings were typically a quarter off, but far more in FeSi, FeP and FeSe and where d orbitals are nearly degenerate."}, "notes": ["The parameters are for atoms at rest.", "The isomer shift is against α-iron, at room temperature, from the density at the nucleus by a straight line that is fitted to measured shifts."], "structure": {"cell": {"a": 2.938}, "sites": [["Ti", "1a", 0, 0, 0], ["Fe", "1b", 0.5, 0.5, 0.5]], "relaxed_in": "r²SCAN", "starting_structure": "a measured one from the Crystallography Open Database"}, "values": {"sites": {"Fe": {"isomer_shift_mm_per_s": -0.28, "quadrupole_splitting_mm_per_s": 0}}}, "measured": ["The measured isomer shift of its Fe atoms is −0.145 mm/s, against α-iron, by Mössbauer spectroscopy (quoted by Wright et al., arXiv:1604.08425, 2016)."], "ground_state": {"method": "r²SCAN", "program": "dft", "energy_above_hull_meV_per_atom": 0, "magnetic_order": "none"}, "notes_on_the_results": {"notes": ["By Löwdin's projections, Fe's d orbitals hold 6.99 electrons. These counts move charge from anions to cations, so they compare only between sites with like neighbours, and to about 0.03 electron."]}, "run_times": {"this_property": ["r²SCAN single point with electric field gradients, 2 runs (2 atoms): 7 s (16,384 k-points) and 15 s (39,366 k-points) on 4 vCPUs (Intel Xeon).", "r²SCAN single point (2 atoms, 8,788 k-points): 3 s on 4 vCPUs (AMD EPYC).", "Together these used 1.7 vCPU-minutes."]}}